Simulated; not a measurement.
{"material": "amorphous Ti₅₉Si₂₉Hf₁₂ oxide", "family": "amorphous high-κ oxides", "design": {"base": "Ti", "second": "Hf", "second_percent": 12, "third": "Si", "third_percent": 29, "fourth": null, "fourth_percent": 0, "nitrogen": 0}, "nominal_atomic_percent": {"Hf": 4.0, "O": 66.67, "Si": 9.67, "Ti": 19.67}, "method": "One cell of this glass, which learned potentials quenched from the melt and DFT then relaxed. One cell's values scatter about the glass's. Springs kept the hot anions from pairing. So fast a quench leaves more disorder than a real glass has, and the composition may really crystallise or unmix. VASP then calculated the cells in r²SCAN+rVV10 at one k-point, without spin. A cell counts as relaxed if no force is over 0.15 eV/Å. A learned potential proposes how the ions follow a strain or a field, and directions in which it slides are pinned. That can leave one cell's modulus a fifth too high. The moduli are Voigt's averages, an upper bound. Neighbours are counted within 1.32 times the cation's usual distance to its three nearest anions, and their means are over the cations. The mean bond length averages each kind of bond's median. The formation energy is from the elements' crystals and molecules, whose runs had their own cutoff and k-meshes, with no correction. The electrons' responses are plain r²SCAN's. The spectrum is of independent electrons on a finer mesh, with the empty bands raised by HSE06's shift. Tauc's line is fitted where α is 30,000 to 200,000 per cm, and no gap is given where it ends well below the cells' lowest transitions. The index is at 633 nm, from ε∞ in a finite field, with that spectrum's dispersion.", "check_against_measurements": {"summary": "Against measurements on dense films and bulk glasses of oxides and oxynitrides, this method's mean error, and its root-mean-square error in a change, were: density 1% low and 5% (45 cases); Young's modulus 18% low and 21% (29 cases); index 1% high and 3% (34 cases); dielectric constant κ 3% low and 37% (76 cases); Tauc gap 13% low and 23% (31 cases, and 1 with no value). Over amorphous materials of all sorts, they were 1% high and 2% for 50 bond lengths, and 1% high and 13% for 53 coordination numbers. No formation energy or thermal conductivity was compared.", "properties": {"density": {"bar": "met", "least_change_taken_as_resolved": "12%"}, "Young's modulus": {"bar": "missed, with an error in a change of 21% (23% among films), against a bar of 11% and 64% for predicting no change", "least_change_taken_as_resolved": "26%"}, "refractive index": {"bar": "missed, with an error in a change of 4.1% among films, against a bar of 3.5% and 19% for predicting no change", "least_change_taken_as_resolved": "7%"}, "dielectric constant κ": {"bar": "missed, with an error in a change of 37% (45% among films), against a bar of 15% and 90% for predicting no change", "least_change_taken_as_resolved": "57%"}, "Tauc gap": {"bar": "missed, with an error in a change of 23%, against a bar of 9% and 39% for predicting no change", "least_change_taken_as_resolved": "26%"}, "mean bond length": {"bar": "missed, with an error in a change of 2.7% among films, against a bar of 2% and 22% for predicting no change", "least_change_taken_as_resolved": "4%"}, "mean coordination number": {"bar": "missed, with an error in a change of 13% (15% among films), against a bar of 10% and 69% for predicting no change", "least_change_taken_as_resolved": "17%"}}}, "atoms_in_the_cell": {"Hf": 4, "O": 68, "Si": 10, "Ti": 20}, "density_g_per_cm3": 4.094, "youngs_modulus_gpa": 99.325, "mean_coordination": 5.118, "mean_bond_length_angstrom": 1.874, "formation_energy_ev_per_atom": -3.227, "static_dielectric_constant": 15.797, "refractive_index": 2.079, "tauc_gap_ev": 4.294, "bulk_modulus_gpa": 77.955, "shear_modulus_gpa": 38.568, "electronic_dielectric_constant": 4.129, "hse06_gap_between_levels_at_gamma_ev": 4.224, "failures": [], "structure_from_the_learned_potential": {"cubic_cell_side_angstrom": 10.72, "positions_angstrom": {"Hf": [[9.949, 1.887, 3.343], [0.134, 4.71, 5.726], [6.585, 2.853, 4.185], [8.787, 7.461, 7.346]], "O": [[7.768, 8.565, 4.315], [5.996, 2.458, 6.25], [1.043, 1.222, 10.617], [4.847, 8.387, 5.33], [10.028, 0.859, 8.937], [1.624, 9.759, 2.713], [3.065, 0.01, 9.254], [2.774, 3.052, 10.587], [9.791, 8.741, 5.823], [4.823, 1.802, 4.061], [1.402, 5.552, 9.779], [0.167, 7.64, 7.686], [10.368, 7.137, 10.366], [5.178, 8.817, 8.251], [10.432, 7.894, 3.258], [0.948, 2.99, 1.784], [9.511, 6.194, 5.65], [6.431, 10.472, 5.092], [9.075, 0.435, 6.584], [8.547, 2.656, 7.543], [10.151, 3.268, 9.85], [10.375, 0.682, 1.779], [7.628, 9.213, 7.015], [5.843, 7.611, 2.611], [3.242, 7.012, 3.679], [0.961, 10.275, 7.062], [2.035, 5.383, 5.782], [2.261, 7.258, 1.181], [9.758, 10.511, 3.95], [4.838, 2.082, 8.992], [8.229, 0.562, 10.588], [5.55, 6.454, 9.214], [6.018, 3.645, 2.434], [1.386, 1.847, 7.915], [4.065, 5.369, 1.839], [0.779, 9.25, 9.89], [6.593, 5.657, 0.855], [8.546, 5.992, 8.93], [2.948, 0.332, 5.298], [4.898, 5.083, 5.604], [5.643, 10.295, 10.539], [8.162, 1.692, 4.239], [3.057, 2.759, 6.116], [4.272, 9.914, 3.152], [9.517, 9.229, 0.966], [3.806, 6.694, 7.183], [6.429, 4.539, 7.656], [7.33, 8.062, 0.522], [1.822, 8.292, 5.67], [8.205, 6.478, 2.694], [7.319, 4.506, 5.05], [6.902, 10.232, 2.366], [7.019, 6.739, 6.516], [3.173, 7.756, 9.418], [6.831, 0.715, 8.358], [7.327, 3.495, 9.678], [4.749, 0.116, 7.042], [10.612, 4.568, 7.742], [2.97, 1.338, 1.856], [10.329, 4.064, 3.681], [8.93, 8.961, 9.039], [5.063, 4.101, 10.569], [3.544, 4.262, 8.394], [1.595, 5.316, 2.752], [1.135, 1.419, 4.15], [0.049, 2.713, 5.993], [10.244, 5.044, 1.022], [8.975, 2.641, 1.655]], "Si": [[4.45, 7.38, 8.534], [9.992, 8.69, 10.256], [0.348, 4.444, 2.25], [5.394, 4.614, 1.352], [0.552, 8.755, 6.571], [4.009, 3.328, 9.623], [2.822, 6.269, 2.323], [1.981, 2.106, 0.88], [6.458, 5.271, 6.166], [7.044, 7.008, 1.703]], "Ti": [[7.238, 9.922, 0.665], [9.644, 1.688, 0.329], [6.918, 5.238, 9.442], [10.346, 2.712, 8.008], [10.569, 9.605, 2.533], [8.499, 0.01, 8.261], [5.798, 9.389, 6.534], [4.472, 1.522, 5.765], [2.801, 0.249, 3.324], [5.859, 9.21, 3.532], [6.872, 2.642, 8.08], [3.457, 4.575, 6.631], [8.381, 10.264, 5.191], [1.529, 1.332, 5.976], [1.641, 7.318, 10.213], [3.286, 7.32, 5.424], [9.023, 7.274, 4.114], [10.365, 5.189, 9.884], [4.863, 0.118, 9.023], [1.298, 0.262, 9.0]]}}, "structure_relaxed_by_dft": {"cubic_cell_side_angstrom": 10.723, "positions_angstrom": {"Hf": [[9.966, 1.899, 3.384], [0.128, 4.708, 5.739], [6.583, 2.822, 4.187], [8.797, 7.466, 7.343]], "O": [[7.792, 8.578, 4.301], [5.997, 2.439, 6.257], [1.035, 1.201, 10.629], [4.882, 8.372, 5.314], [10.039, 0.83, 8.948], [1.637, 9.811, 2.721], [3.064, 0.013, 9.24], [2.747, 3.05, 10.543], [9.8, 8.735, 5.832], [4.805, 1.795, 4.078], [1.383, 5.543, 9.789], [0.18, 7.622, 7.692], [10.356, 7.139, 10.353], [5.175, 8.816, 8.254], [10.46, 7.915, 3.25], [0.924, 3.0, 1.758], [9.53, 6.201, 5.649], [6.424, 10.468, 5.079], [9.103, 0.417, 6.558], [8.53, 2.555, 7.605], [10.133, 3.263, 9.847], [10.373, 0.706, 1.81], [7.639, 9.213, 7.01], [5.852, 7.622, 2.606], [3.236, 7.01, 3.672], [0.967, 10.26, 7.086], [2.026, 5.381, 5.783], [2.274, 7.29, 1.164], [9.824, 10.518, 3.977], [4.831, 2.084, 8.976], [8.22, 0.598, 10.638], [5.54, 6.446, 9.219], [6.005, 3.646, 2.454], [1.367, 1.846, 7.919], [4.057, 5.377, 1.826], [0.779, 9.242, 9.886], [6.589, 5.658, 0.862], [8.539, 5.992, 8.932], [2.938, 0.327, 5.329], [4.918, 5.068, 5.599], [5.618, 10.291, 10.557], [8.157, 1.638, 4.248], [3.049, 2.762, 6.126], [4.268, 9.937, 3.174], [9.53, 9.25, 0.965], [3.834, 6.702, 7.152], [6.452, 4.525, 7.663], [7.35, 8.076, 0.508], [1.828, 8.303, 5.662], [8.231, 6.506, 2.675], [7.343, 4.46, 5.064], [6.908, 10.243, 2.367], [7.043, 6.728, 6.516], [3.144, 7.743, 9.376], [6.822, 0.686, 8.388], [7.307, 3.483, 9.691], [4.775, 0.1, 7.036], [10.586, 4.556, 7.742], [2.972, 1.378, 1.856], [10.343, 4.066, 3.686], [8.935, 8.984, 9.031], [5.056, 4.082, 10.584], [3.566, 4.295, 8.387], [1.577, 5.332, 2.709], [1.172, 1.456, 4.149], [0.02, 2.698, 5.992], [10.204, 5.051, 1.012], [8.973, 2.673, 1.71]], "Si": [[4.446, 7.374, 8.525], [9.985, 8.696, 10.255], [0.323, 4.454, 2.234], [5.388, 4.612, 1.359], [0.56, 8.746, 6.58], [4.003, 3.337, 9.612], [2.815, 6.28, 2.305], [1.97, 2.119, 0.863], [6.48, 5.254, 6.168], [7.051, 7.02, 1.69]], "Ti": [[7.224, 9.946, 0.659], [9.625, 1.717, 0.372], [6.92, 5.238, 9.447], [10.338, 2.683, 8.016], [10.592, 9.627, 2.528], [8.511, 0.028, 8.229], [5.824, 9.376, 6.528], [4.467, 1.511, 5.786], [2.809, 0.302, 3.333], [5.851, 9.224, 3.53], [6.839, 2.613, 8.109], [3.462, 4.575, 6.616], [8.397, 10.274, 5.157], [1.535, 1.343, 5.989], [1.631, 7.312, 10.205], [3.3, 7.339, 5.41], [9.047, 7.281, 4.102], [10.341, 5.187, 9.876], [4.86, 0.097, 9.024], [1.286, 0.238, 9.014]]}}, "run_times": ["melt and quench on the learned potential PET-MAD-S 1.6 (with VASP's single points, to correct its pressure), 6 runs (99 to 102 atoms): 7,094 to 8,251 s each on 4 vCPUs (AMD EPYC).", "r²SCAN+rVV10 relaxation in VASP, 6 runs (99 to 102 atoms): 522 to 8,890 s each on 16 vCPUs (AMD EPYC, Intel Xeon).", "r²SCAN response to a field in VASP, 4 runs (99 to 102 atoms): 1,360 to 2,743 s each on 16 vCPUs (AMD EPYC, Intel Xeon).", "r²SCAN response to a field in VASP (again, by damped steps, as the Born charges had missed their sum rule) (102 atoms): 3,021 s on 16 vCPUs (AMD EPYC).", "r²SCAN+rVV10 force constants in VASP, 4 runs (99 to 102 atoms): 873 to 1,885 s each on 16 vCPUs (AMD EPYC, Intel Xeon).", "r²SCAN+rVV10 elastic constants in VASP, 6 runs (99 to 102 atoms): 1,281 to 2,175 s each on 16 vCPUs (AMD EPYC, Intel Xeon).", "HSE06 levels in VASP, 4 runs (99 to 102 atoms): 233 to 257 s each on 16 vCPUs (AMD EPYC, Intel Xeon).", "r²SCAN optical spectrum in VASP, 4 runs (99 to 102 atoms): 793 to 931 s each on 16 vCPUs (AMD EPYC)."]}